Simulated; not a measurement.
{"step": "AlClI2* → AlI2* + Cl*", "face": "NiAl(100)", "about": "Part of a network of reactions for the thermal atomic layer deposition of NiAl on itself. The slab was cut from the crystal at rev-vdW-DF2's lattice (a = 2.881 Å), and is 8.6 Å thick, with its lowest 57% of atoms held and Al outermost. In rev-vdW-DF2 its surface energy is 26% above that of the lowest face that was tried, (110), at chemical potentials midway between those of the film's equilibria with its two neighbouring solids. In rev-vdW-DF2's tests of this slab with Cl, CO and an adatom, a finer k-mesh than the energies' moved an energy of adsorption by up to 0.02 eV (1.4%), a wider cell (where the site was the same) by 0.007 eV (0.4%), and more held layers by 0.03 eV (1.9%), where the percentages are of those energies' mean size.", "method": "Plane-wave PAW DFT in our DFT code. rev-vdW-DF2 made the structures and vibrations, from starts that learned potentials proposed, and r²SCAN+rVV10, optB88-vdW and RPBE are single points on those structures. optB88-vdW is close kin to rev-vdW-DF2, so their agreement shows little, and RPBE has no dispersion, so it binds large fragments too weakly. A star marks what is adsorbed. Each fragment is alone in its cell on a clean face, where a film that grows is crowded and rough. Energies are electronic, with no zero-point energy unless they say so. The slab is Al48Ni36, with its lowest 48 atoms held, in a cell of 1.00 nm² by 27.5 Å, with a dipole correction. Its k-mesh is 2×2 shifted for structures and 3×3 shifted for energies, which are extrapolated from a Gaussian smearing of 0.2 eV. Each energy had a search for lower electronic states. rev-vdW-DF2's also tested for a magnet, and the other methods have spin only where it found one. Wavenumbers are with the slab held still, so by the reduced mass the stretch of a bond to one of its atoms is too low, by up to about half where that atom is much the lighter. Reactants and products are each at their lowest found, and apart, from runs that aren't among those timed here. Free molecules and solids were relaxed in rev-vdW-DF2 too, in cells and meshes of their own, and each method has one cutoff for them and the slab. Atoms count as bonded within 1.22 times the sum of their covalent radii plus 0.1 Å, and hollows of different stacking aren't told apart.", "search": "The learned potential PET-MAD began 18 scans and 40 guesses with the bonds half made, and refined the lowest, which it also tried at 24 other places. Another learned potential climbed from 32 copies of the lowest tops. DFT tried 3 of the lowest paths, and a lower one may exist. Moves between sites and conformers are taken to be faster than the step. One calculator jumped between all these structures, which is the likely cause of any warning on its trajectory's energy.", "known_errors": ["Against 15 barriers of small molecules on Ru, Rh, Ir and NiAl, derived from measurements (three are those of functionals that match molecular beams, one of them RPBE), the mean absolute error was 0.41 eV (46% of the mean size) in rev-vdW-DF2, 0.50 (55%) in r²SCAN+rVV10, 0.35 (39%) in optB88-vdW and 0.16 (18%) in RPBE. On average rev-vdW-DF2 put the 7 from the gas 0.56 eV (77%) too low, the 5 splittings on the surface 0.29 eV (31%) too low and the 3 recombinations 0.28 eV (22%) too high. In rev-vdW-DF2, 29 differences between them of over 0.2 eV (0.87 on average) were 58% off, and 86% had the right sign. So rev-vdW-DF2 missed our pass mark (0.2 eV and 25%, with differences under 50% off and 85% right in sign). RPBE met it. Trends between faces are barely tested. No measured case had a halogen, a precursor or a large ligand, or was on Mo or a silicide.", "In all 26 whole reactions that were checked against tabulated enthalpies (of metal halides, carbonyls and RuO₄), all four methods put the way from the gaseous precursor to the film too far uphill, by a mean 1.6 to 1.9 eV a molecule (47% to 57% of the mean size). Their spread doesn't show this error, and how it's shared among the steps is unknown.", "A random 162 steps were searched again on PET-MAD alone, about three times as hard and from another seed. In rev-vdW-DF2 its top was over 0.1 eV lower (about 14% of a typical barrier) in 24, and that much higher in 11. Only 10 of the lower ones were converged saddles that lead to the products, and those were at most 0.5 eV lower.", "As a test of the program alone, VASP made r²SCAN+rVV10 single points on the same structures for 1099 steps of smaller fragments without spin. Its barriers differed from our DFT code's by a mean 0.004 eV (0.6% of their mean size), and by at most 0.03."], "outcome": "The top is a saddle that was converged on DFT's forces, with a negative curvature along its mode. DFT relaxations from its two sides gave the structures before and after it. Those could stop at 0.05 eV/Å, so either may be a shelf and no true minimum.", "top_above_the_reactants_eV": {"rev-vdW-DF2": 0.3, "r²SCAN+rVV10": 0.51, "optB88-vdW": 0.29, "RPBE": 0.56, "range": "0.27 eV, 65% of their mean size (0.22 eV without RPBE)"}, "top_above_the_free_molecule_eV": {"rev-vdW-DF2": -2.75, "r²SCAN+rVV10": -2.69, "optB88-vdW": -2.82, "RPBE": -1.49, "range": "1.33 eV, 55% of their mean size (0.13 eV without RPBE)", "signs": "agree"}, "rates": {"about": "By transition-state theory, at kT/h over the highest in free energy of the top and the two sides, with no tunnelling, diffusion or count of equivalent paths. Where two fragments meet, a constant is per site, and is to be multiplied by both coverages. The adsorbate's atoms vibrate harmonically on a rigid slab, with imaginary modes and those under 50 cm⁻¹ raised to that, which understates the entropy of what is loosely bound.", "°C": [200, 300, 400], "forward": {"rev-vdW-DF2_zero_point_change_to_the_top_eV": -0.03, "rev-vdW-DF2_prefactor_over_the_top_at_300_°C_per_s": "7.8e+12", "log10_rate_constant_per_s": {"rev-vdW-DF2": [10.0, 10.5, 10.9], "r²SCAN+rVV10": [7.7, 8.6, 9.3], "optB88-vdW": [10.1, 10.6, 11.0], "RPBE": [7.2, 8.2, 9.0], "range": [2.9, 2.4, 2.0], "range_without_RPBE": [2.4, 2.0, 1.7]}}, "backward": {"rev-vdW-DF2_zero_point_change_to_the_top_eV": -0.01, "rev-vdW-DF2_prefactor_over_the_top_at_300_°C_per_s": "3.9e+12", "log10_rate_constant_per_s": {"rev-vdW-DF2": [8.2, 8.9, 9.5], "r²SCAN+rVV10": [6.9, 7.9, 8.6], "optB88-vdW": [8.5, 9.3, 9.8], "RPBE": [7.2, 8.2, 8.9], "range": [1.6, 1.4, 1.2], "range_without_RPBE": [1.6, 1.4, 1.2]}}, "from_the_gas": {"about": "Of an ideal gas that is trapped at every collision, and then either leaves or takes this step, on 15 sites a nm².", "collisions_per_site_and_s_at_10_Pa": [4500.0, 4100.0, 3800.0], "log10_chance_per_collision": {"rev-vdW-DF2": [0.0, 0.0, 0.0], "r²SCAN+rVV10": [0.0, 0.0, 0.0], "optB88-vdW": [0.0, 0.0, 0.0], "RPBE": [0.0, 0.0, 0.0], "range": [0.0, 0.0, 0.0], "range_without_RPBE": [0.0, 0.0, 0.0]}}}, "in_rev-vdW-DF2": {"apart": {"AlClI2*": "Al to 1 Al; I to 1 Al (×2)", "AlI2*": "Al to 2 Al; I to 1 Al (×2)", "Cl*": "Cl to 2 Al"}, "along_the_path": {"before": {"eV_against_the_top_on_the_structures_mesh": -0.18, "parting_Al1–Cl2_Å": 2.36, "bonded": "Al to 1 Al; Cl to 1 Al; I to 1 Al (×2)"}, "top": {"eV_against_the_top_on_the_structures_mesh": 0.0, "parting_Al1–Cl2_Å": 3.02, "bonded": "Al to 1 Al; Cl to 1 Al; I to 1 Al (×2)"}, "after": {"eV_against_the_top_on_the_structures_mesh": -0.33, "parting_Al1–Cl2_Å": 4.22, "bonded": "Al to 2 Al; Cl to 1 Al; I to 1 Al (×2)"}}, "at_the_top": {"bonds_to_the_slab_Å": {"Al1–Al(s)": [2.56], "Cl2–Al(s)": [2.23], "I3–Al(s)": [2.68], "I4–Al(s)": [2.68]}, "own_bonds_Å": {"Al1–I3": 3.03, "Al1–I4": 3.05}, "bader_charge_e": -1.85, "bader_charges_e": {"Al1": 0.39, "Cl2": -0.85, "I3": -0.69, "I4": -0.69}, "work_function_eV": {"clean": 4.22, "with_it": 4.48}, "largest_move_of_a_slab_atom_Å": 0.15, "wavenumbers_cm-1": "106i 27 28 36 46 71 82 83 106 130 219 258", "structure_Å": "Al1 0.00 0.00 2.39; Cl2 2.51 -1.67 2.33; I3 -1.44 -2.65 2.70; I4 1.90 2.36 2.69; Al(s) 0.28 -0.18 -0.15; Al(s) 2.65 -1.75 0.10; Al(s) -1.28 -2.54 0.02; Al(s) 1.86 2.18 0.02"}}, "notes": ["No barrier was sought between the gas and its adsorbed state."], "run_times": ["a search for a fragment's poses with the learned potential PET-MAD (88 atoms): 599 s on 16 vCPUs (Intel Xeon).", "a search for a step's saddles with the learned potential PET-MAD (88 atoms): 2,529 s on 16 vCPUs (Intel Xeon).", "rev-vdW-DF2 search for a saddle and its ends in our DFT code, with the learned potential PET-MAD choosing the steps (88 atoms): 469 s on 16 vCPUs (AMD EPYC).", "rev-vdW-DF2 relaxation of a slab in our DFT code (84 atoms): 53 s on 16 vCPUs (Intel Xeon).", "rev-vdW-DF2 single point on a slab in our DFT code, with a search for lower electronic states, 3 runs (84 to 88 atoms): 37 to 278 s each on 16 vCPUs (AMD EPYC, Intel Xeon).", "r²SCAN+rVV10 single point on a slab in our DFT code, with a search for lower electronic states, 2 runs (84 to 88 atoms): 114 to 130 s each on 16 vCPUs (AMD EPYC).", "optB88-vdW single point on a slab in our DFT code, with a search for lower electronic states, 2 runs (84 to 88 atoms): 71 to 73 s each on 16 vCPUs (AMD EPYC, Intel Xeon).", "RPBE single point on a slab in our DFT code, with a search for lower electronic states, 2 runs (84 to 88 atoms): 37 to 44 s each on 16 vCPUs (AMD EPYC, Intel Xeon).", "searches for saddles and their ends with a learned potential, and not DFT (88 atoms): 9 s on one shared H100.", "rev-vdW-DF2 force constants of an adsorbate by finite differences in our DFT code (88 atoms): 282 s on 16 vCPUs (AMD EPYC)."]}